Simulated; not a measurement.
{"formula": "Mg3Pt2In", "space_group": "Cmmm", "property": "electric field gradients and quadrupole couplings", "method": {"name": "r²SCAN", "program": "dft", "known_error": "These runs use's own PAW data, which differ from the ground state's."}, "notes": ["The gradients are for atoms at rest. Vzz is the tensor's principal value of largest size. A coupling is the size of eQVzz/h, for the isotope's tabulated quadrupole moment Q (Stone, IAEA, INDC(NDS)-0833, 2021). A site's number counts its element's sites in the structure's order.", "Spin–orbit coupling is left out, which can move the gradients at and beside Pt and In. In our tests it moved some heavy elements' by next to nothing, and Bi's in Bi₂Se₃ by over half.", "We haven't compared a gradient at Pt with measurement, so the known error doesn't cover it."], "caution": "Some of these results are doubtful; see the notes after them.", "values": {"sites": {"Mg1": {"Vzz_1e21_V_per_m2": 0.6, "asymmetry": 0.33, "isotope": "25Mg", "quadrupole_coupling_size_MHz": 2.89, "highest_NQR_line_MHz": 0.85}, "Mg2": {"Vzz_1e21_V_per_m2": -0.63, "asymmetry": 0.87, "isotope": "25Mg", "quadrupole_coupling_size_MHz": 3.02, "highest_NQR_line_MHz": 0.817}, "Pt": {"Vzz_1e21_V_per_m2": 7.28, "asymmetry": 0.66, "Vzz_axis": "along c"}, "In": {"Vzz_1e21_V_per_m2": -6.46, "asymmetry": 0.21, "isotope": "115In", "quadrupole_coupling_size_MHz": 121, "highest_NQR_line_MHz": 20.0}}}, "structure": {"cell": {"a": 4.264, "b": 12.877, "c": 3.783}, "sites": [["Mg", "2a", 0, 0, 0], ["Mg", "4j", 0, 0.1786, 0.5], ["Pt", "4i", 0, 0.3374, 0], ["In", "2c", 0.5, 0, 0.5]], "relaxed_in": "r²SCAN", "starting_structure": "a calculated one from the Alexandria database"}, "ground_state": {"method": "r²SCAN", "program": "dft", "energy_above_hull_meV_per_atom": 117, "magnetic_order": "none"}, "notes_on_the_results": {"notes": ["By Löwdin's projections in the DFT code, Pt's d orbitals hold 9.38 electrons, and dxy + dx²−y² − (dxz + dyz)/2 − dz² is −0.02, with z along the axis of Vzz. These counts move charge from anions to cations, so they compare only between sites with like neighbours, and to about 0.03 electron. A positive imbalance makes Vzz more positive, but uneven p orbitals, which aren't counted, often outweigh it.", "The gradient at Pt is what is left of large parts that cancel.", "At Mg1, Mg2 and In, a coarser mesh of k-points may change the gradient by up to a quarter, or by 0.04 × 10²¹ V/m² where it is small.", "Where the asymmetry is near 1, Vzz's sign and axis say little.", "The remaining notes are on the crystal's structure and ground state.", "Another structure of this formula, one built by analogy with a form of Mg₃Pt₂Al, in space group Fd-3m, lies 81 meV per atom below the crystal."]}, "run_times": {"this_property": ["r²SCAN single point with electric field gradients (6 atoms, 3,900 k-points): 42 s on 4 vCPUs (Intel Xeon).", "r²SCAN single point with electric field gradients on a coarser k-mesh as a check (6 atoms, 1,800 k-points): 47 s on 4 vCPUs (Intel Xeon).", "r²SCAN single point (6 atoms, 864 k-points): 38 s on 4 vCPUs (Intel Xeon).", "Together these used 8.5 vCPU-minutes."]}}